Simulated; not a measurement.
{"title": "The binding of Al–H pairs in Ru", "host": {"structure": "hexagonal close-packed", "space_group": "P6_3/mmc (194)", "sites_in_the_supercell": 96, "its_shortest_side_Å": 10.8}, "method": "Plane-wave PAW DFT in VASP 6.6.1, at 0 K and with no zero-point energy, in one periodic supercell of the ideal crystal. The learned potential PET-MAD proposed starts, and r²SCAN relaxed them. PBEsol and RPBE are single points on those structures, scaled to each one's own volume, and might themselves prefer others. All three share r²SCAN's corrections for a denser k-mesh and for elastic images. Relaxations were at a fixed lattice, at 420 eV on a 3×3×2 shifted mesh. The pairs' began shaken, and any symmetry that they nearly ended with was then made exact. The guests' values are from final single points at 500 eV, on a 4×4×4 shifted mesh, with Gaussian smearing of 0.2 eV extrapolated to none. The denser mesh is 6×6×6 shifted, with r²SCAN's density held, so VASP warns of its stress and forces, which aren't used. The ratios of the host's axes are r²SCAN's in our DFT code, another code. The potential relaxed 35 placings of the pair, and r²SCAN 4 of those: the nearest few, and the potential's lowest. So a lower form, or a bound one further apart, can have been missed. Sites are compared without the correction for images, with a replaced atom going to the bulk. No run with a guest had spin.", "definitions": "A binding energy is the total energy of the two lone guests' cells, less that of the pair's cell and the perfect one, so it's positive where they attract. It's corrected for each cell's elastic energy with its periodic images, by point dipoles in an anisotropic continuum, from r²SCAN's stresses and stiffness in all three methods. Each guest is on the site that r²SCAN found lowest for it alone, of those listed as tried, and may shift in a pair. Only the lowest place of each sort is given, and another, such as a second kind of void, can lie within 0.03 eV. The host lacks only the atoms that the guests replace. No further vacancy, antisite or third guest takes part, and nothing precipitates, though any of those may lie far lower. Spins are collinear, with no spin–orbit coupling. A relaxation volume is that by which the free crystal would swell, and a moment is that in the atom's own sphere. A guest's neighbours are the host's atoms up to 0.35 Å beyond its nearest. A lone guest's offset of under 0.1 Å from its site may only be left from a shaken start.", "lab_check": "Pairs of a substitutional and an interstitial guest missed our mark against measurements. For O with Ti, V and Ta in Nb, r²SCAN binds too weakly by 0.19, 0.14 and 0.24 eV (27, 25 and 80%), so its mean error is 37% of their mean binding, where the mark was 30%. The signs and the order are right. Those measurements (Lauf and Altstetter, Acta Metall. 27, 1979) rest on a model of trapping in alloys of a few per cent. No other host, and no interstitial but O, was checked.", "known_errors": "The cell's size is probably the largest error. Going from 108 to 256 atoms moved r²SCAN's binding energy of the closest pair by 0.004 eV (2%) for Al–Al in Cu and 0.005 (10%) for Cu–Cu in Al, but by 0.08 (48%) for Ti–O in Al, whose greatest fell by 0.06 (60%). So one of under about 0.1 eV may be the cell's, even where the methods agree. Relaxing at the coarser settings can leave 0.02 eV, which is 20% of a weak binding of 0.1 eV. In five cases, denser meshes moved r²SCAN's by up to 0.024 eV (at most 14% of a case's largest), and the other two methods', with the shared correction, by up to 0.04 (at most 42%). In two, a higher cutoff with harder datasets moved them by up to 0.008 eV (5%). Those tests moved a lone guest's relaxation volume by up to 1.3 Å³ (20%). A harder search with the same potential, from another seed, found no lower pair in 6 of 6 cases. All these tests were in Al or Cu, but for one of the self-consistent mesh in Mo. Halving the smearing moves a binding energy by 0.005 eV on average (5% of a weak one), and by up to 0.025. No second code has repeated these values.", "host's_volume_per_atom_Å³": {"r²SCAN": 13.56, "PBEsol": 13.33, "RPBE": 13.97}, "lone_guests_in_r²SCAN": {"Al": {"site": "in place of Ru", "neighbours_Å": "6 Ru at 2.67, 6 Ru at 2.73", "off_its_site_Å": 0.0, "Bader_charge": 2.0, "relaxation_volume_Å³": 0.6, "principal_elastic_dipoles_eV": [0.2, 0.2, 3.9]}, "H": {"site": "between the sites", "other_sites_tried_eV_above_it": {"off-centre in a vacancy of Ru": 2.34}, "neighbours_Å": "6 Ru at 1.93", "Bader_charge": -0.2, "relaxation_volume_Å³": 2.2, "principal_elastic_dipoles_eV": [4.6, 4.6, 4.8]}}, "pairs": [{"distance_Å": 2.02, "binding_energy_eV": {"r²SCAN": -0.053, "PBEsol": -0.051, "RPBE": -0.057}, "of_which_the_corrections_eV": {"for_images": 0.0, "to_the_densest_mesh": -0.004}, "r²SCAN": {"shared_neighbours": 4, "change_in_relaxation_volume_Å³": -0.2, "host's_largest_move_Å": 0.05, "Al": {"neighbours_Å": "1 Ru at 2.61, 3 Ru at 2.66, 2 Ru at 2.67, 4 Ru at 2.73, 2 Ru at 2.81", "off_its_site_Å": 0.08, "Bader_charge": 2.04}, "H": {"neighbours_Å": "1 Ru at 1.90, 2 Ru at 1.91, 2 Ru at 1.95", "Bader_charge": -0.31}}}, {"distance_Å": 3.28, "binding_energy_eV": {"r²SCAN": 0.063, "PBEsol": 0.06, "RPBE": 0.057}, "of_which_the_corrections_eV": {"for_images": 0.0, "to_the_densest_mesh": -0.006}, "r²SCAN": {"shared_neighbours": 3, "change_in_relaxation_volume_Å³": -0.1, "host's_largest_move_Å": 0.05, "Al": {"neighbours_Å": "3 Ru at 2.66, 3 Ru at 2.67, 6 Ru at 2.73", "off_its_site_Å": 0.0, "Bader_charge": 2.0}, "H": {"neighbours_Å": "2 Ru at 1.92, 1 Ru at 1.93, 1 Ru at 1.94, 2 Ru at 1.95", "Bader_charge": -0.2}}}, {"distance_Å": 3.54, "binding_energy_eV": {"r²SCAN": 0.019, "PBEsol": 0.018, "RPBE": 0.017}, "of_which_the_corrections_eV": {"for_images": 0.001, "to_the_densest_mesh": -0.004}, "r²SCAN": {"shared_neighbours": 2, "change_in_relaxation_volume_Å³": -0.1, "host's_largest_move_Å": 0.04, "Al": {"neighbours_Å": "2 Ru at 2.66, 4 Ru at 2.67, 6 Ru at 2.73", "off_its_site_Å": 0.0, "Bader_charge": 2.0}, "H": {"neighbours_Å": "2 Ru at 1.91, 1 Ru at 1.92, 1 Ru at 1.94, 2 Ru at 1.95", "Bader_charge": -0.2}}}, {"distance_Å": 4.28, "binding_energy_eV": {"r²SCAN": -0.003, "PBEsol": -0.006, "RPBE": -0.004}, "of_which_the_corrections_eV": {"for_images": 0.0, "to_the_densest_mesh": -0.003}, "r²SCAN": {"shared_neighbours": 1, "change_in_relaxation_volume_Å³": -0.1, "host's_largest_move_Å": 0.04, "Al": {"neighbours_Å": "3 Ru at 2.66, 3 Ru at 2.67, 1 Ru at 2.70, 2 Ru at 2.72, 3 Ru at 2.73", "off_its_site_Å": 0.01, "Bader_charge": 2.01}, "H": {"neighbours_Å": "2 Ru at 1.92, 2 Ru at 1.93, 2 Ru at 1.94", "Bader_charge": -0.2}}}], "greatest_binding_energy_of_these_eV": {"r²SCAN": 0.063, "PBEsol": 0.06, "RPBE": 0.057}, "the_methods'_agreement": {"the_closest_form": "repels in r²SCAN, PBEsol and RPBE", "each_method's_lowest_form": "attracts in r²SCAN, PBEsol and RPBE", "methods_that_prefer_another_form_than_r²SCAN's_by_over_0.02_eV": "none"}, "pairing_constant": {"about": "The number of pairs over the product of the lone guests' numbers, all three counted per host atom, in a dilute solution at equilibrium. It's summed over the listed forms that bind, each by its number of orientations, and has no vibrational or magnetic entropy, so it's good only to an order of magnitude at best. It's less sure where a lone guest rattles on its site, as F does in Cu, whose 24 orientations could as well count as one. The guests may not move fast enough to reach it.", "log10_at_100_°C": {"r²SCAN": 1.7, "PBEsol": 1.7, "RPBE": 1.7}, "log10_at_400_°C": {"r²SCAN": 1.4, "PBEsol": 1.4, "RPBE": 1.4}}, "atoms_near_r²SCAN's_lowest_pair_Å": "Al 0.00 0.00 0.00; H 0.00 3.11 1.05; Ru -1.40 2.34 -0.02; Ru 1.40 2.34 -0.02; Ru 0.00 1.53 2.18; Ru 0.00 4.72 -0.02; Ru -1.38 3.92 2.16; Ru 1.38 3.92 2.16; Ru 1.36 -0.78 -2.16; Ru -1.36 -0.78 -2.16; Ru 0.00 1.56 -2.16; Ru 1.36 -0.78 2.16; Ru -1.36 -0.78 2.16; Ru 1.36 -2.36 0.00; Ru -1.36 -2.36 0.00; Ru 2.73 0.01 0.00; Ru -2.73 0.01 0.00; Ru 2.72 1.56 2.14; Ru -2.72 1.56 2.14; Ru -2.71 4.70 0.00; Ru 2.71 4.70 0.00; Ru 0.00 6.26 2.14", "run_times": ["a reference's energy against its size, by r²SCAN in VASP (2 atoms): 155 s on 32 vCPUs (AMD EPYC).", "a reference's energy against its size, by PBEsol in VASP (2 atoms): 89 s on 32 vCPUs (AMD EPYC).", "a reference's energy against its size, by RPBE in VASP (2 atoms): 108 s on 32 vCPUs (AMD EPYC).", "a relaxation by r²SCAN at the quick settings, in VASP, 11 runs (96 to 97 atoms): 1,445 to 7,884 s each on 32 vCPUs (AMD EPYC, Intel Xeon).", "the strained host, for its stiffness, by r²SCAN in VASP, 6 runs (2 atoms): 556 to 1,048 s each on 32 vCPUs (AMD EPYC).", "tests of the perfect cell for a distortion and a moment, by r²SCAN in VASP (96 atoms): 9,716 s on 32 vCPUs (AMD EPYC).", "a single point by r²SCAN at the final settings, and on a denser mesh with its density held, in VASP, 9 runs (96 to 97 atoms): 3,236 to 14,632 s each on 32 vCPUs (AMD EPYC, Intel Xeon).", "a search with the learned potential PET-MAD, 6 runs: 27 to 182 s each on 8 vCPUs (AMD EPYC, Intel Xeon).", "a single point by PBEsol at the final settings, in VASP, 7 runs (96 to 97 atoms): 813 to 4,211 s each on 32 vCPUs (AMD EPYC, Intel Xeon).", "a single point by RPBE at the final settings, in VASP, 7 runs (96 to 97 atoms): 623 to 5,227 s each on 32 vCPUs (AMD EPYC, Intel Xeon)."]}